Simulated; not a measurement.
{"formula": "Zr2GaSi", "space_group": "Amm2", "property": "relaxed structure and formation energy", "method": {"name": "r²SCAN", "program": "dft", "known_error": "On alloys and other crystals with few anions or none in our tests, it missed measured formation enthalpies by 0.05 eV per atom and volumes by 1.5% on average. Its competing phases and elements may have used one too. Put on one zero, their energies agreed within 0.13 meV per atom in nine of ten, but about one magnetic run in fifty ended in another state."}, "notes": ["A learned potential took the relaxation's first steps, and DFT finished it. No distortion of lower symmetry was looked for, except any that an order of spins or orbitals brings, so the crystal may be unstable against one.", "The hull is built from a list of measured and predicted phases of these elements, in the same method. Most of those were relaxed by a learned potential and then loosely by DFT, which in a few left the potential's cell as it was.", "In our tests the cohesive energies of 22 transition metals missed by 0.4 eV per atom on average, and a compound carries its elements' errors in proportion.", "The states at the Fermi level are averaged over about 0.1 eV.", "A label such as Zr1 counts that element's sites, in the structure's order.", "The formation energy is relative to ω-Zr (lower in r²SCAN than its usual form), α-Ga and diamond Si."], "structure": {"cell": {"a": 3.801, "b": 3.848, "c": 10.081}, "sites": [["Zr", "2a", 0, 0, 0], ["Zr", "2b", 0.5, 0, 0.2869], ["Ga", "2a", 0, 0, 0.7241], ["Si", "2b", 0.5, 0, 0.5629]], "relaxed_in": "r²SCAN", "before_relaxation": {"source": "a calculated one, made by putting other elements into a structure from the Materials Project or the Crystallography Open Database and relaxing it with the learned potential PET-OMat", "space_group": "Amm2", "cell": {"a": 3.821, "b": 3.843, "c": 10.134}, "sites": [["Zr", "2a", 0, 0, 0], ["Zr", "2b", 0.5, 0, 0.2878], ["Ga", "2a", 0, 0, 0.7241], ["Si", "2b", 0.5, 0, 0.5618]]}}, "values": {"formation_energy_eV_per_atom": -0.875, "energy_above_hull_meV_per_atom": 8, "cohesive_energy_eV_per_atom": 5.6, "band_gap_eV": 0.0, "states_at_fermi_level_per_eV_per_atom": 0.41, "unenhanced_sommerfeld_coefficient_mJ_per_K2_per_mol_of_atoms": 0.98, "density_g_per_cm3": 6.31, "volume_Å3_per_atom": 18.43, "magnetic_order": "none", "dimensions_of_bonding": 3, "is_polar": true, "nearest_neighbours_Å": {"Ga–Si": 2.5, "Zr–Ga": 2.78, "Zr–Si": 2.78}, "neighbours": {"Zr1": "4 Si at 2.78 Å, 3 Ga (1 at 2.78 and 2 at 2.97 Å) and 6 Zr (4 at 3.45 and 2 at 3.46 Å)", "Zr2": "4 Ga at 2.78 Å, 3 Si (1 at 2.78 and 2 at 2.97 Å) and 6 Zr (4 at 3.45 and 2 at 3.46 Å)", "Ga": "2 Si at 2.50 Å (99° apart) and 7 Zr (5 at 2.78 and 2 at 2.97 Å)", "Si": "2 Ga at 2.50 Å (99° apart) and 7 Zr (5 at 2.78 and 2 at 2.97 Å)"}, "shortest_distances_of_other_pairs_Å": {"Ga–Ga": 3.8, "Si–Si": 3.8}, "lowest_mixture_of_other_formulas": [{"formula": "ZrGa", "space_group": "I4_1/amd", "share_of_atoms": 0.5, "formation_energy_eV_per_atom": -0.724, "structure_is_from": "the Materials Project"}, {"formula": "ZrSi", "space_group": "Cmcm", "share_of_atoms": 0.5, "formation_energy_eV_per_atom": -0.98, "structure_is_from": "the Materials Project"}], "energy_above_that_mixture_meV_per_atom": -23}, "notes_on_the_results": {"notes": ["The crystal lies 8 meV per atom above another structure of this formula, one from Alexandria in space group P2_1/m. That structure has a formation energy of −0.883 eV per atom and 18.4 Å³ per atom, and is listed with 8 atoms in its primitive cell. On its own mesh of k-points, that structure's gap is zero in r²SCAN.", "No lower state came from starting with parallel spins."]}, "run_times": {"relaxation_and_ground_state": ["The learned potential PET-MAD, first guess at the structure, which DFT may not use (4 atoms): 12 s on 4 vCPUs (AMD EPYC).", "r²SCAN single point, 4 runs (4 atoms): from 7 s (480 k-points, light settings) to 11 s (480 k-points, spin-polarised, light settings) on 4 vCPUs, summing to 35 s.", "r²SCAN relaxation (4 atoms, 480 k-points, 6 steps): 17 s on 4 vCPUs (Intel Xeon 6975P-C).", "r²SCAN relaxation (4 atoms, 2,880 k-points, 5 steps): 21 s on 16 vCPUs (AMD EPYC).", "r²SCAN single point with band energies (4 atoms, 576 k-points, bands at 491 k-points): 17 s on 4 vCPUs (Intel Xeon 6975P-C).", "Together these used 11 vCPU-minutes."]}}